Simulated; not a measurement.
{"formula": "BiSnSe", "space_group": "R3m", "property": "Mössbauer parameters", "of": {"nucleus": "119Sn"}, "method": {"name": "r²SCAN+rVV10", "program": "dft", "known_error": "In our tests its isomer shifts missed 27 measured ones by 0.12 mm/s on average, and its splittings were typically a quarter off, and too large for tin(II)."}, "notes": ["The parameters are for atoms at rest. Velocities are for the γ ray of 23.87 keV. The splitting has the sign of eQVzz, for the excited level's tabulated quadrupole moment Q of −132 mb (Stone, IAEA, INDC(NDS)-0833, 2021). A site's number counts its element's sites in the structure's order.", "The isomer shift is against CaSnO₃ or SnO₂, from the density at the nucleus by a straight line that is fitted to the measured shifts of 27 sites. How well it ranks similar crystals hasn't been tested.", "Spin–orbit coupling is left out, which can move the gradients at and beside Bi and Sn. In our tests it moved some heavy elements' by next to nothing, and Bi's in Bi₂Se₃ by over half."], "caution": "The crystal's structure or ground state is in some doubt; see the notes after the results.", "values": {"sites": {"Sn1": {"isomer_shift_mm_per_s": 3.35, "quadrupole_splitting_mm_per_s": 0.6, "Vzz_1e21_V_per_m2": -7.2, "asymmetry": 0, "Vzz_axis": "along c"}, "Sn2": {"isomer_shift_mm_per_s": 3.44, "quadrupole_splitting_mm_per_s": 0.31, "Vzz_1e21_V_per_m2": -3.75, "asymmetry": 0, "Vzz_axis": "along c"}}, "mean_isomer_shift_mm_per_s": 3.4}, "structure": {"cell": {"a": 4.211, "c": 36.465}, "sites": [["Bi", "3a", 0, 0, 0], ["Bi", "3a", 0, 0, 0.2848], ["Sn", "3a", 0, 0, 0.4082], ["Sn", "3a", 0, 0, 0.843], ["Se", "3a", 0, 0, 0.1151], ["Se", "3a", 0, 0, 0.5483]], "relaxed_in": "r²SCAN+rVV10", "starting_structure": "a calculated one from the Alexandria database"}, "ground_state": {"method": "r²SCAN+rVV10", "program": "dft", "energy_above_hull_meV_per_atom": 87, "magnetic_order": "none"}, "notes_on_the_results": {"notes": ["By Löwdin's projections, Sn1's valence shell holds 1.85 s and 1.90 p electrons, of which the p orbital along the axis of Vzz holds 0.71 electrons, and the two across it 0.59 each on average; Sn2's valence shell holds 1.85 s and 1.83 p electrons, of which the p orbital along the axis of Vzz holds 0.66 electrons, and the two across it 0.58 each on average. These counts move charge from anions to cations, so they compare only between sites with like neighbours, and to about 0.03 electron. In our tests an imbalance of under 0.2 electron followed the gradient poorly. In a few test crystals an s electron was worth about +3.6 mm/s of shift, and a p electron −0.4.", "The remaining notes are on the crystal's structure and ground state.", "The ground state's bands, in r²SCAN+rVV10, touch or overlap only slightly, and that functional can close a real gap.", "Spin–orbit coupling takes the ground state's density of states at the Fermi level from 0.10 to 0.20 per eV per atom."]}, "run_times": {"this_property": ["r²SCAN+rVV10 single point with electric field gradients, 2 runs (6 atoms): 14 s (1,024 k-points) and 45 s (2,700 k-points) on 16 vCPUs (Intel Xeon).", "r²SCAN+rVV10 single point (6 atoms, 675 k-points): 57 s on 4 vCPUs (Intel Xeon).", "Together these used 20 vCPU-minutes."]}}